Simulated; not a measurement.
{"formula": "In6IrO12", "space_group": "R-3", "property": "shifts of the vibrations at Γ with pressure", "method": {"name": "harmonic modes at Γ, from force constants by displacements in r²SCAN, in cells with 2% less and more volume, with the shape and atoms relaxed, in the same magnetic order", "program": "The DFT code, with our own scripts for the modes and their slopes", "known_error": "We haven't tested a magnet's slopes against measurement, but in 14 insulators without moments, half of 62 measured slopes, all under 10 cm⁻¹ per GPa, were met within 0.4."}, "notes": ["A Grüneisen parameter is −d ln ν/d ln V, and a slope is that times the frequency over the bulk modulus, both at zero pressure and 0 K.", "In our tests, two codes' Grüneisen parameters differed by up to 0.15 for lines above 170 cm⁻¹, and mostly by up to 0.4 for those from 90 to 150, and none under 90 was compared. For a line near 90 cm⁻¹ that pressure softens fast, they were −5.9 and −4.4.", "Polar modes are taken at their transverse frequencies.", "The magnetic order lowers the symmetry, and so splits some lines. Their means are given.", "The values leave out spin–orbit coupling.", "The remaining notes are on the crystal's structure and ground state.", "With spin–orbit coupling a gap in r²SCAN is usually too narrow, so it needn't be nearer the real one than the gap without.", "The magnetic orders were compared without spin–orbit coupling, which is strong on Ir, and can change which is lowest.", "r²SCAN can choose the wrong magnetic order, or give one to a crystal that really has none."], "caution": "The crystal's structure or ground state is in some doubt; see the notes after the results.", "values": {"highest_mode_slope_cm-1_per_GPa": 4.8, "highest_mode_gruneisen_parameter": 1.11, "least_gruneisen_parameter_of_modes_from_50_cm-1": 0.81, "modes": [{"frequency_cm-1": 94, "symmetry": "Eg", "allowed_in": "Raman", "gruneisen_parameter": 1.2, "slope_cm-1_per_GPa": 0.7, "kinetic_energy_and_motion": "In 90%"}, {"frequency_cm-1": 99, "symmetry": "Au", "allowed_in": "infrared", "gruneisen_parameter": 1.6, "slope_cm-1_per_GPa": 1.0, "kinetic_energy_and_motion": "In 92%"}, {"frequency_cm-1": 106, "symmetry": "Eu", "allowed_in": "infrared", "gruneisen_parameter": 1.9, "slope_cm-1_per_GPa": 1.2, "kinetic_energy_and_motion": "In 66%, Ir 19%, O 16%"}, {"frequency_cm-1": 115, "symmetry": "Ag", "allowed_in": "Raman", "gruneisen_parameter": 2.1, "slope_cm-1_per_GPa": 1.4, "kinetic_energy_and_motion": "In 68%, O 32%"}, {"frequency_cm-1": 128, "symmetry": "Ag", "allowed_in": "Raman", "gruneisen_parameter": 1.5, "slope_cm-1_per_GPa": 1.1, "kinetic_energy_and_motion": "In 97%"}, {"frequency_cm-1": 133, "symmetry": "Eg", "allowed_in": "Raman", "gruneisen_parameter": 1.8, "slope_cm-1_per_GPa": 1.4, "kinetic_energy_and_motion": "In 90%"}, {"frequency_cm-1": 149, "symmetry": "Eu", "allowed_in": "infrared", "gruneisen_parameter": 1.4, "slope_cm-1_per_GPa": 1.2, "kinetic_energy_and_motion": "In 53%, O 29%, Ir 17%"}, {"frequency_cm-1": 165, "symmetry": "Au", "allowed_in": "infrared", "gruneisen_parameter": 1.5, "slope_cm-1_per_GPa": 1.5, "kinetic_energy_and_motion": "Ir 64%, In 26%"}, {"frequency_cm-1": 176, "symmetry": "Ag", "allowed_in": "Raman", "gruneisen_parameter": 0.85, "slope_cm-1_per_GPa": 0.9, "kinetic_energy_and_motion": "In 86%"}, {"frequency_cm-1": 180, "symmetry": "Eu", "allowed_in": "infrared", "gruneisen_parameter": 1.29, "slope_cm-1_per_GPa": 1.4, "kinetic_energy_and_motion": "In 85%"}, {"frequency_cm-1": 200, "symmetry": "Eg", "allowed_in": "Raman", "gruneisen_parameter": 1.51, "slope_cm-1_per_GPa": 1.8, "kinetic_energy_and_motion": "O 53%, In 47%"}, {"frequency_cm-1": 204, "symmetry": "Au", "allowed_in": "infrared", "gruneisen_parameter": 1.23, "slope_cm-1_per_GPa": 1.5, "kinetic_energy_and_motion": "In 80%, O 20%"}, {"frequency_cm-1": 223, "symmetry": "Ag", "allowed_in": "Raman", "gruneisen_parameter": 1.35, "slope_cm-1_per_GPa": 1.8, "kinetic_energy_and_motion": "O 60%, In 40%"}, {"frequency_cm-1": 261, "symmetry": "Eu", "allowed_in": "infrared", "gruneisen_parameter": 0.84, "slope_cm-1_per_GPa": 1.3, "kinetic_energy_and_motion": "O 76%, Ir 16%"}, {"frequency_cm-1": 263, "symmetry": "Eg", "allowed_in": "Raman", "gruneisen_parameter": 1.18, "slope_cm-1_per_GPa": 1.8, "kinetic_energy_and_motion": "In 58%, O 42%"}, {"frequency_cm-1": 269, "symmetry": "Au", "allowed_in": "infrared", "gruneisen_parameter": 0.81, "slope_cm-1_per_GPa": 1.3, "kinetic_energy_and_motion": "O 83%, In 16%"}, {"frequency_cm-1": 319, "symmetry": "Au", "allowed_in": "infrared", "gruneisen_parameter": 1.48, "slope_cm-1_per_GPa": 2.8, "kinetic_energy_and_motion": "O 90%"}, {"frequency_cm-1": 327, "symmetry": "Eg", "allowed_in": "Raman", "gruneisen_parameter": 1.24, "slope_cm-1_per_GPa": 2.4, "kinetic_energy_and_motion": "O 97%"}, {"frequency_cm-1": 330, "symmetry": "Ag", "allowed_in": "Raman", "gruneisen_parameter": 1.21, "slope_cm-1_per_GPa": 2.3, "kinetic_energy_and_motion": "O 100%"}, {"frequency_cm-1": 349, "symmetry": "Eu", "allowed_in": "infrared", "gruneisen_parameter": 1.5, "slope_cm-1_per_GPa": 3.1, "kinetic_energy_and_motion": "O 91%"}, {"frequency_cm-1": 380, "symmetry": "Eu", "allowed_in": "infrared", "gruneisen_parameter": 0.98, "slope_cm-1_per_GPa": 2.2, "kinetic_energy_and_motion": "O 79%"}, {"frequency_cm-1": 396, "symmetry": "Au", "allowed_in": "infrared", "gruneisen_parameter": 1.64, "slope_cm-1_per_GPa": 3.8, "kinetic_energy_and_motion": "O 89%"}, {"frequency_cm-1": 401, "symmetry": "Eg", "allowed_in": "Raman", "gruneisen_parameter": 1.25, "slope_cm-1_per_GPa": 2.9, "kinetic_energy_and_motion": "O 94%"}, {"frequency_cm-1": 429, "symmetry": "Au", "allowed_in": "infrared", "gruneisen_parameter": 0.9, "slope_cm-1_per_GPa": 2.3, "kinetic_energy_and_motion": "O 93%"}, {"frequency_cm-1": 440, "symmetry": "Ag", "allowed_in": "Raman", "gruneisen_parameter": 0.9, "slope_cm-1_per_GPa": 2.3, "kinetic_energy_and_motion": "O 99%"}, {"frequency_cm-1": 447, "symmetry": "Eg", "allowed_in": "Raman", "gruneisen_parameter": 1.34, "slope_cm-1_per_GPa": 3.5, "kinetic_energy_and_motion": "O 95%"}, {"frequency_cm-1": 490, "symmetry": "Ag", "allowed_in": "Raman", "gruneisen_parameter": 1.29, "slope_cm-1_per_GPa": 3.7, "kinetic_energy_and_motion": "O 100%"}, {"frequency_cm-1": 498, "symmetry": "Eu", "allowed_in": "infrared", "gruneisen_parameter": 1.46, "slope_cm-1_per_GPa": 4.3, "kinetic_energy_and_motion": "O 92%"}, {"frequency_cm-1": 524, "symmetry": "Au", "allowed_in": "infrared", "gruneisen_parameter": 1.76, "slope_cm-1_per_GPa": 5.4, "kinetic_energy_and_motion": "O 95%"}, {"frequency_cm-1": 568, "symmetry": "Eu", "allowed_in": "infrared", "gruneisen_parameter": 1.31, "slope_cm-1_per_GPa": 4.3, "kinetic_energy_and_motion": "O 97%"}, {"frequency_cm-1": 575, "symmetry": "Eg", "allowed_in": "Raman", "gruneisen_parameter": 1.84, "slope_cm-1_per_GPa": 6.2, "kinetic_energy_and_motion": "O 99%; stretches Ir–O"}, {"frequency_cm-1": 605, "symmetry": "Eu", "allowed_in": "infrared", "gruneisen_parameter": 1.27, "slope_cm-1_per_GPa": 4.5, "kinetic_energy_and_motion": "O 95%; stretches Ir–O"}, {"frequency_cm-1": 621, "symmetry": "Au", "allowed_in": "infrared", "gruneisen_parameter": 1.07, "slope_cm-1_per_GPa": 3.9, "kinetic_energy_and_motion": "O 97%"}, {"frequency_cm-1": 621, "symmetry": "Ag", "allowed_in": "Raman", "gruneisen_parameter": 1.38, "slope_cm-1_per_GPa": 5.0, "kinetic_energy_and_motion": "O 94%"}, {"frequency_cm-1": 665, "symmetry": "Eg", "allowed_in": "Raman", "gruneisen_parameter": 1.3, "slope_cm-1_per_GPa": 5.1, "kinetic_energy_and_motion": "O 99%"}, {"frequency_cm-1": 731, "symmetry": "Ag", "allowed_in": "Raman", "gruneisen_parameter": 1.11, "slope_cm-1_per_GPa": 4.8, "kinetic_energy_and_motion": "O 100%; stretches Ir–O"}], "bulk_modulus_GPa": 170, "percent_change_of_axes_for_1_percent_of_volume": {"a": 0.34, "c": 0.32}}, "structure": {"cell": {"a": 9.476, "c": 8.977}, "sites": [["In", "18f", 0.0367, 0.2514, 0.6458], ["Ir", "3a", 0, 0, 0], ["O", "18f", 0.0224, 0.2201, 0.3956], ["O", "18f", 0.0252, 0.1834, 0.8849]], "relaxed_in": "r²SCAN", "starting_structure": "a calculated one from the Alexandria database"}, "ground_state": {"method": "r²SCAN", "program": "dft", "energy_above_hull_meV_per_atom": 22, "magnetic_order": "antiferromagnetic"}, "notes_on_the_results": {"notes": ["A separate calculation of its harmonic spectrum, by frozen waves, found no imaginary mode at its own wavevectors.", "The remaining notes are on the crystal's structure and ground state.", "The ground state's band edges weren't searched for again with spin–orbit coupling, so its gap with that may be too wide.", "Without a U, the gap in r²SCAN of a compound with moments on an open d shell can be several times too narrow."]}, "run_times": {"this_property": ["r²SCAN relaxation in a fixed cell, 9 runs (38 atoms, 80 k-points, spin-polarised): from 48 s (4 steps) to 92 s (5 steps) on 16 vCPUs (AMD EPYC), summing to 9.7 min.", "r²SCAN finite-difference Γ-point phonons with their ground state, 3 runs (38 atoms, 48 k-points, spin-polarised): 28 to 30 min each on 16 vCPUs (AMD EPYC), summing to 86 min.", "Together these used 26 vCPU-hours."]}}